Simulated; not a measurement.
{"formula": "KCuTiTeSe2", "space_group": "Cmcm", "property": "magnetic ground state among collinear orders", "method": {"name": "r²SCAN+rVV10", "program": "dft", "known_error": "On metals with no moment on V to Ni or in an f shell in our tests, it told rightly whether a magnet has a net moment or is an antiferromagnet in 4 of 7, gave moments to 7 of 18 that have no magnetic order, and made weak magnets' moments several times too large. Its competing phases and elements may have used any of our builds. Put on one zero, their energies agreed within 0.13 meV per atom in nine of ten, but about one magnetic run in fifty ended in another state."}, "notes": ["The moments are spins alone, and a site's is that within a sphere whose radius is about 0.4 of its atom's shortest bond.", "The values with spin–orbit coupling rest on a further run, with no atom moved and the spins started along c. All the others leave it out."], "caution": "Some of these results are doubtful; see the notes after them.", "structure": {"cell": {"a": 3.767, "b": 15.276, "c": 10.274}, "sites": [["K", "4c", 0, 0.2285, 0.25], ["Cu", "4c", 0, 0.5314, 0.25], ["Ti", "4a", 0, 0, 0], ["Te", "4c", 0, 0.9192, 0.25], ["Se", "8f", 0, 0.3881, 0.5537]], "relaxed_in": "r²SCAN+rVV10", "starting_structure": "a calculated one from the Open Quantum Materials Database"}, "values": {"magnetic_order": "antiferromagnetic", "kind_of_order_is_decided_in_this_method": false, "net_moment_μB_per_formula_unit": 0.0, "site_moments_μB": {"Ti": [0.19, -0.19]}, "with_spin_orbit": {"sizes_of_spin_moments_μB": {"Ti": 0.19}}, "without_it_on_the_same_k_points": {"sizes_of_spin_moments_μB": {"Ti": 0.18}}, "list_of_orders": [{"order": "spins opposed in half of the Ti–Ti pairs at 5.14 Å and all at 7.87 Å", "energy_meV_per_magnetic_atom": -1.3}, {"order": "spins opposed in half of the Ti–Ti pairs at 5.14 Å and none at 7.87 Å", "energy_meV_per_magnetic_atom": -1.3}, {"order": "spins opposed in all of the Ti–Ti pairs at 5.14 Å and all at 7.87 Å", "energy_meV_per_magnetic_atom": -0.8}, {"order": "the ground state's order (spins opposed in all of the Ti–Ti pairs at 5.14 Å and none at 7.87 Å)", "energy_meV_per_magnetic_atom": -0.8}, {"order": "parallel spins", "energy_meV_per_magnetic_atom": 0}]}, "ground_state": {"method": "r²SCAN+rVV10", "program": "dft", "energy_above_hull_meV_per_atom": 39}, "notes_on_the_results": {"notes": ["By their coarse meshes of k-points, the list's energies can be several meV off.", "The magnetic order is undecided, since the lowest states are too close to rank with confidence. The values are for one of them. Spins are parallel out to 3.77 Å, and opposed in all of the Ti–Ti pairs at 5.14 Å and in all at 6.37 Å. The spins form alternating (001) layers, 5.1 Å apart. DFT often gives a metal weak moments that the real one lacks, so this one's may not be real.", "This is the lowest state found from ten collinear starts. The list's distances and energies, per Ti, are from rougher runs with fewer k-points, on the structure relaxed from parallel spins. With the full k-points, and relaxed only where that promised a gain, this state lies 2.3 meV per Ti below parallel spins. Relaxing this order promised next to no gain, so its structure is the one to which the parallel start relaxed. The order that is lowest in the list ends 1.3 meV per Ti above this one. The list leaves out further states, from −0.1 up."]}}